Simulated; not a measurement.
{"series": "Exchange of hydroxide, oxide or water for C₆H₈O₇, to give Nb(V) with 1 × citrate, at a net charge of q", "what_changes": "the net charge q, by protons", "about": "These values are gathered from the members' own records, and the series may have further members that aren't given here. A pair of members is compared in the methods that have both. The methods disagree on it if two put it in opposite orders, each by more than any stated margin, and it's otherwise too close to tell if one is within that margin. Signs are counted likewise. A percentage is null where the mean size is within the margin. Agreement between methods doesn't show that they're right.", "quantities": [{"quantity": "log₁₀ K of exchange, with 12 outer waters", "methods_and_checks": ["Single points in def2-TZVPD and SMD water, with any CCSD(T) in a local approximation (DLPNO) and near its basis limit, on B3LYP-D4's structures and vibrations of the lowest forms that a learned potential proposed, at 25 °C. Any CCSD(T) has ωB97M-V's outer waters. All methods share their arrangements, which scatter by about 6 kJ/mol a solute, so small differences between members may be chance. We found too few measured constants of this sort to check it. As a rough guide, this is the check of our binding constants. Against 553 binding constants that were measured, or follow from measured constants, ωB97M-V's values with 12 outer waters were 2.5 powers of ten off on average (50% of their mean size), with a mean error of +1.8."], "members": [{"member": "q = 0", "note": "[NbO(OH)₃(H₂O)₂] + C₆H₈O₇ ⇌ [Nb(C₆H₆O₇)(OH)₃] + 3 H₂O.", "ωB97M-V": 4.1, "PBE0-D3(BJ)": 7.7, "r²SCAN-D4": 6.3}, {"member": "q = −1", "note": "[NbO(OH)₄(H₂O)]⁻ + C₆H₈O₇ ⇌ [Nb(C₆H₅O₇)(OH)₃]⁻ + 3 H₂O.", "ωB97M-V": 10.4, "PBE0-D3(BJ)": 12.8, "r²SCAN-D4": 11.0}], "agreement": {"margin": 0.5, "all methods": {"on_each_member's_sign": {"agree": 2, "disagree": 0}, "on_each_pair's_order": {"agree": 1, "disagree": 0}}, "PBE0-D3(BJ) against ωB97M-V": {"on_each_member's_sign": {"agree": 2, "disagree": 0}, "on_each_pair's_order": {"agree": 1, "disagree": 0}, "mean_difference": 3.0, "mean_absolute_difference_as_percent_of_the_mean_size": 41.4, "mean_absolute_difference_in_changes_between_members_as_percent_of_their_mean_size": 19.0}, "r²SCAN-D4 against ωB97M-V": {"on_each_member's_sign": {"agree": 2, "disagree": 0}, "on_each_pair's_order": {"agree": 1, "disagree": 0}, "mean_difference": 1.4, "mean_absolute_difference_as_percent_of_the_mean_size": 19.3, "mean_absolute_difference_in_changes_between_members_as_percent_of_their_mean_size": 25.4}}}, {"quantity": "log₁₀ K of exchange, with no outer waters", "methods_and_checks": ["Single points in def2-TZVPD and SMD water, with any CCSD(T) in a local approximation (DLPNO) and near its basis limit, on B3LYP-D4's structures and vibrations of the lowest forms that a learned potential proposed, at 25 °C. Each species' form was chosen by ωB97M-V, allowing for outer waters, and so needn't be its lowest without them, or in another method. We found too few measured constants of this sort to check it. As a rough guide, this is the check of our binding constants. Against 553 binding constants that were measured, or follow from measured constants, ωB97M-V's values with no outer waters were 9.3 powers of ten off on average (185% of their mean size), with a mean error of +9.3."], "members": [{"member": "q = 0", "note": "[NbO(OH)₃(H₂O)₂] + C₆H₈O₇ ⇌ [Nb(C₆H₆O₇)(OH)₃] + 3 H₂O.", "ωB97M-V": 8.1, "PBE0-D3(BJ)": 10.3, "r²SCAN-D4": 9.6, "LC-ωPBE-D3(BJ)": 10.4}, {"member": "q = −1", "note": "[NbO(OH)₄(H₂O)]⁻ + C₆H₈O₇ ⇌ [Nb(C₆H₅O₇)(OH)₃]⁻ + 3 H₂O.", "ωB97M-V": 16.7, "PBE0-D3(BJ)": 19.3, "r²SCAN-D4": 18.7, "LC-ωPBE-D3(BJ)": 19.1}], "agreement": {"margin": 0.5, "all methods": {"on_each_member's_sign": {"agree": 2, "disagree": 0}, "on_each_pair's_order": {"agree": 1, "disagree": 0}}, "PBE0-D3(BJ) against ωB97M-V": {"on_each_member's_sign": {"agree": 2, "disagree": 0}, "on_each_pair's_order": {"agree": 1, "disagree": 0}, "mean_difference": 2.4, "mean_absolute_difference_as_percent_of_the_mean_size": 19.4, "mean_absolute_difference_in_changes_between_members_as_percent_of_their_mean_size": 4.7}, "r²SCAN-D4 against ωB97M-V": {"on_each_member's_sign": {"agree": 2, "disagree": 0}, "on_each_pair's_order": {"agree": 1, "disagree": 0}, "mean_difference": 1.75, "mean_absolute_difference_as_percent_of_the_mean_size": 14.1, "mean_absolute_difference_in_changes_between_members_as_percent_of_their_mean_size": 5.8}, "LC-ωPBE-D3(BJ) against ωB97M-V": {"on_each_member's_sign": {"agree": 2, "disagree": 0}, "on_each_pair's_order": {"agree": 1, "disagree": 0}, "mean_difference": 2.35, "mean_absolute_difference_as_percent_of_the_mean_size": 19.0, "mean_absolute_difference_in_changes_between_members_as_percent_of_their_mean_size": 1.2}}}, {"quantity": "the product's shortest bond from the centre to that ligand, in Å", "methods_and_checks": ["B3LYP-D4 in C-PCM water, with no outer waters. Each species' form was chosen by ωB97M-V, allowing for outer waters, and so needn't be its lowest without them, or in another method."], "members": [{"member": "q = 0", "note": "In [Nb(C₆H₆O₇)(OH)₃].", "B3LYP-D4": 1.97}, {"member": "q = −1", "note": "In [Nb(C₆H₅O₇)(OH)₃]⁻.", "B3LYP-D4": 1.953}]}]}